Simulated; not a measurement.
{"formula": "LaAuZn2Al", "space_group": "Imm2", "property": "Bader charges", "method": {"name": "r²SCAN, with Bader's analysis of the density", "program": "our DFT code", "known_error": "In our tests on over 100 crystals, our DFT code's and VASP's mean charges of an element differed by 0.01 e in the median, and by about 0.3 e at most, in perchlorates, where our DFT code's match a calculation with all the electrons."}, "notes": ["Sites are numbered by element in the order of the structure's list, and are given only where an element's atoms differ by 0.05 e or more.", "A Bader charge is not an oxidation state: in a salt it's usually smaller, and in an alloy it also counts how the atoms share the space.", "Our own script averages the atoms' charges, and gives any maximum of the density on a bond between two like atoms of a non-metal or metalloid to those atoms.", "Electrons between the atoms, as in an electride, count as an atom's unless the density has a maximum there.", "The values leave out spin–orbit coupling."], "structure": {"cell": {"a": 4.296, "b": 4.313, "c": 10.937}, "sites": [["La", "2a", 0, 0, 0], ["Au", "2a", 0, 0, 0.378], ["Zn", "2a", 0, 0, 0.6146], ["Zn", "2b", 0, 0.5, 0.2399], ["Al", "2b", 0, 0.5, 0.7462]], "relaxed_in": "r²SCAN", "starting_structure": "a calculated one from the Alexandria database"}, "values": {"mean_charges_e": {"La": 1.59, "Au": -1.86, "Zn": -0.41, "Al": 1.1}, "charges_of_unlike_sites_e": {"Zn1": -0.79, "Zn2": -0.04}, "mean_basin_volumes_Å3": {"La": 22.6, "Au": 29.4, "Zn": 18.4, "Al": 12.4}}, "ground_state": {"method": "r²SCAN", "program": "our DFT code", "energy_above_hull_meV_per_atom": 28, "magnetic_order": "none"}, "run_times": {"this_property": ["Our DFT code, r²SCAN single point with Bader charges (5 atoms, 864 k-points): 29 s on 4 vCPUs (AMD EPYC)."]}}